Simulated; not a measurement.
{"formula": "Rb2UO2Cl4·2H2O", "space_group": "P-1", "property": "Seebeck coefficient against doping and temperature", "of": {"carriers": "holes"}, "method": {"name": "Boltzmann equation at a constant relaxation time, on r²SCAN's bands with spin–orbit coupling", "program": "The DFT code and BoltzTraP2 26.3.1", "known_error": "In our only tests with gaps over 1 eV in r²SCAN, on three oxides and TiCoSb, whose gaps reach 2.2 eV, it fell short of all 14 measured coefficients, typically by a third."}, "notes": ["BoltzTraP2 interpolated the bands from 71 k-points that symmetry leaves distinct, and misses further points near the edges by about 1 meV.", "Each mass is that of one parabolic band with as many holes and the same conductivity or Seebeck coefficient.", "While one sign of carrier conducts, the coefficient depends on how the relaxation time changes with energy, and not on its length. The second set of values has scattering in proportion to the density of states, which in doped crystals missed measurements by more, nearly always falling short, and sometimes had the wrong sign.", "The highest power factor is sought among the dopings of 10¹⁷ to 10²¹ per cm³ that give the coefficient the carriers' own sign, and leave the Fermi level within 0.5 eV of the gap.", "Doping only moves the Fermi level in the static crystal's bands, which is crude at 10²¹ per cm³. Phonon drag and polarons are left out, and whether the crystal can be so doped or so heated isn't calculated.", "The remaining notes are on the crystal's structure and ground state.", "Where empty 5f levels set the gap, that in r²SCAN can be far narrower than a hybrid functional's, and we haven't tested it against measurement.", "With spin–orbit coupling a gap in r²SCAN is usually too narrow, so it needn't be nearer the real one than the gap without."], "caution": "Some of these results are doubtful; see the notes after them.", "values": {"net_doping_per_cm3": [1e+18, 1e+19, 1e+20, 1e+21], "seebeck_coefficient_microvolt_per_K": {"300 K": [687, 489, 292, 100], "600 K": [734, 536, 337, 133], "900 K": [760, 561, 362, 160]}, "seebeck_coefficient_with_scattering_by_density_of_states_microvolt_per_K": {"300 K": [641, 443, 250, 73], "600 K": [707, 508, 310, 111], "900 K": [737, 539, 340, 138]}, "seebeck_coefficient_by_axis_microvolt_per_K": {"best conducting": {"300 K": [692, 494, 296, 105], "600 K": [737, 538, 339, 135], "900 K": [757, 558, 360, 155]}, "second": {"300 K": [686, 488, 290, 91], "600 K": [727, 528, 329, 124], "900 K": [757, 559, 360, 160]}, "third": {"300 K": [633, 435, 238, 67], "600 K": [729, 531, 334, 158], "900 K": [814, 616, 419, 240]}}, "conductivity_over_relaxation_time_1e18_per_ohm_m_s": {"300 K": [0.0055, 0.055, 0.54, 4.5], "600 K": [0.0037, 0.037, 0.36, 3.1], "900 K": [0.0026, 0.026, 0.25, 2.1]}, "conductivity_over_relaxation_time_by_axis_1e18_per_ohm_m_s": {"best conducting": {"300 K": [0.011, 0.11, 1.1, 9.7], "600 K": [0.008, 0.08, 0.79, 6.7], "900 K": [0.0055, 0.055, 0.54, 4.7]}, "second": {"300 K": [0.0041, 0.041, 0.4, 3.4], "600 K": [0.0027, 0.027, 0.26, 2.1], "900 K": [0.0018, 0.018, 0.18, 1.5]}, "third": {"300 K": [0.00086, 0.0086, 0.079, 0.42], "600 K": [0.00044, 0.0044, 0.042, 0.32], "900 K": [0.00034, 0.0034, 0.033, 0.3]}}, "fermi_level_below_the_valence_band_top_eV": {"300 K": [-0.15, -0.09, -0.03, 0.06], "600 K": [-0.35, -0.23, -0.11, 0.02], "900 K": [-0.57, -0.4, -0.22, -0.02]}, "conductivity_mass_in_electron_masses": {"300 K": [5.1, 5.1, 5.2, 6.3], "600 K": [7.6, 7.6, 7.8, 9.2], "900 K": [11, 11, 11, 13]}, "seebeck_mass_in_electron_masses": {"300 K": [4.5, 4.5, 4.4, 3.6], "600 K": [3.2, 3.2, 3.2, 2.6], "900 K": [2.6, 2.6, 2.6, 2.2]}, "highest_power_factor_over_relaxation_time_1e10_W_per_m_K2_s": {"300 K": 6.3, "600 K": 6.5, "900 K": 5.9}, "doping_at_that_power_factor_per_cm3": {"300 K": 4e+20, "600 K": 5e+20, "900 K": 7e+20}, "seebeck_coefficient_at_that_power_factor_microvolt_per_K": {"300 K": 179, "600 K": 196, "900 K": 198}, "gap_of_these_bands_eV": 2.34}, "structure": {"cell": {"a": 6.834, "b": 6.916, "c": 7.444, "alpha": 91.94, "beta": 100.98, "gamma": 118.91}, "sites": [["Rb", "2i", 0.4301, 0.7588, 0.2571], ["U", "1a", 0, 0, 0], ["O", "2i", 0.2497, 0.9836, 0.9882], ["O", "2i", 0.2502, 0.7701, 0.5767], ["H", "2i", 0.1017, 0.7586, 0.5691], ["H", "2i", 0.2536, 0.6684, 0.6615], ["Cl", "2i", 0.1692, 0.3831, 0.8588], ["Cl", "2i", 0.2074, 0.2236, 0.3431]], "relaxed_in": "r²SCAN", "starting_structure": "a measured one from the Crystallography Open Database"}, "ground_state": {"method": "r²SCAN", "program": "dft", "energy_above_hull_meV_per_atom": 0, "magnetic_order": "none"}, "notes_on_the_results": {"notes": ["The holes are so heavy that they may hop rather than move in bands, which the calculation assumes.", "The bands have a gap of 2.34 eV, against a gap of 2.60 eV without spin–orbit coupling. r²SCAN puts empty f bands too low and filled ones too high, so these results would be unreliable if the narrow f bands of U lay near a band edge, which this calculation doesn't tell.", "Within 0.3 eV of their top, the valence bands have maxima at Γ (one valley) and at the zone-boundary point k = (0.5, 0, 0) (one valley, 0.28 eV lower). Here k is in the reciprocal axes of the conventional cell. Valleys with a barrier of under 15 meV between them count as one.", "The values without an axis are for grains of all orientations side by side. In so low a symmetry the axes are the conductivity's principal ones, which are found anew at each doping and temperature. It can conduct under 5% as well along the third as it does at best, so the coefficient there is of little use."]}, "run_times": {"this_property": ["r²SCAN+SOC single point with band energies, 2 runs (15 atoms, 48 k-points): 46 s (bands at 71 k-points) and 49 s (bands at 36 k-points) on 16 vCPUs.", "BoltzTraP2, band interpolation and Boltzmann transport (15 atoms, 15 bands, 71 irreducible k-points): 6 s on 4 vCPUs (AMD EPYC).", "BoltzTraP2, band interpolation and search for valleys (15 atoms, 15 bands, 71 irreducible k-points): 2 s on 4 vCPUs (AMD EPYC).", "Together these used 26 vCPU-minutes."]}}